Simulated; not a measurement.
{"series": "Core levels of the products of the adsorption of SiHx on bare Ru(0001)", "what_changes": "the number of H", "about": "These values are gathered from the members' own records, and the series may have further members that aren't given here. A pair of members is compared in the methods that have both. The methods disagree on it if two put it in opposite orders, each by more than any stated margin, and it's otherwise too close to tell if one is within that margin. Signs are counted likewise. A percentage is null where the mean size is within the margin. Agreement between methods doesn't show that they're right.", "quantities": [{"quantity": "Si 2p3/2 binding energy from the Fermi level, in eV", "methods_and_checks": ["Plane-wave PAW DFT in VASP 6.6.1, as the difference of total energies with and without a core hole, corrected on a surface for the hole's periodic images. Each functional takes the same structure, which r²SCAN+rVV10 in our DFT code relaxed, mostly from a learned potential's proposal. Each element's binding energies are tied to one measured line, so the functionals' agreement on their size shows little, and it's their changes between members that test them. The runs have a frozen core, and on our test molecules r²SCAN's 2p shifts of Al, Si, P and S were on average 6 to 7% larger than all-electron PySCF's, by up to 0.6 eV, and some metals' were off by as large a share or more. A small shift whose initial- and final-state parts nearly cancel can be off by a larger one. A member with unlike atoms of an element gives the sort that its note names. Unless the quantity names an element, that atom can be of another element from one member to the next, as the one that binds comes first. Outside metals each face has its own zero, its vacuum level, so a change of binding energy between faces includes that of their potentials, and spectra wouldn't show it as it stands. Members can differ in their site and coverage, and their own records have the known errors."], "members": [{"member": "SiH2", "note": "2p3/2 of Si in SiH, bonded to H, and to 3 Ru of the surface; its sort is unchecked against measurements", "r²SCAN": 98.76, "RPBE": 98.84, "PBEsol": 98.95}, {"member": "SiH3", "note": "2p3/2 of Si in SiH, bonded to H, and to 3 Ru of the surface; its sort is unchecked against measurements", "r²SCAN": 98.82, "RPBE": 98.9, "PBEsol": 99.0}, {"member": "SiH4", "note": "2p3/2 of Si in SiH, bonded to H, and to 3 Ru of the surface; its sort is unchecked against measurements", "r²SCAN": 99.18, "RPBE": 99.24, "PBEsol": 99.32}], "agreement": {"margin": 0.1, "all methods": {"on_each_member's_sign": {"agree": 3, "disagree": 0}, "on_each_pair's_order": {"agree": 2, "disagree": 0, "too_close_to_tell": 1}}, "RPBE against r²SCAN": {"on_each_member's_sign": {"agree": 3, "disagree": 0}, "on_each_pair's_order": {"agree": 2, "disagree": 0, "too_close_to_tell": 1}, "mean_difference": 0.0733, "mean_absolute_difference_as_percent_of_the_mean_size": 0.1, "mean_absolute_difference_in_changes_between_members_as_percent_of_their_mean_size": 4.8}, "PBEsol against r²SCAN": {"on_each_member's_sign": {"agree": 3, "disagree": 0}, "on_each_pair's_order": {"agree": 2, "disagree": 0, "too_close_to_tell": 1}, "mean_difference": 0.17, "mean_absolute_difference_as_percent_of_the_mean_size": 0.2, "mean_absolute_difference_in_changes_between_members_as_percent_of_their_mean_size": 11.9}}}, {"quantity": "shift of the named atom's line from the free molecule's, in eV", "methods_and_checks": ["Plane-wave PAW DFT in VASP 6.6.1, as the difference of total energies with and without a core hole, corrected on a surface for the hole's periodic images. Each functional takes the same structure, which r²SCAN+rVV10 in our DFT code relaxed, mostly from a learned potential's proposal. Each element's binding energies are tied to one measured line, so the functionals' agreement on their size shows little, and it's their changes between members that test them. The runs have a frozen core, and on our test molecules r²SCAN's 2p shifts of Al, Si, P and S were on average 6 to 7% larger than all-electron PySCF's, by up to 0.6 eV, and some metals' were off by as large a share or more. A small shift whose initial- and final-state parts nearly cancel can be off by a larger one. A member with unlike atoms of an element gives the sort that its note names. Unless the quantity names an element, that atom can be of another element from one member to the next, as the one that binds comes first. Outside metals each face has its own zero, its vacuum level, so a change of binding energy between faces includes that of their potentials, and spectra wouldn't show it as it stands. Members can differ in their site and coverage, and their own records have the known errors."], "members": [{"member": "SiH2", "note": "2p3/2 of Si in SiH, bonded to H, and to 3 Ru of the surface; counted from free SiH2's Si bonded to 2 H; its sort is unchecked against measurements", "r²SCAN": -4.48, "RPBE": -4.59, "PBEsol": -4.29}, {"member": "SiH4", "note": "2p3/2 of Si in SiH, bonded to H, and to 3 Ru of the surface; counted from free SiH4's Si bonded to 4 H; its sort is unchecked against measurements", "r²SCAN": -2.88, "RPBE": -2.99, "PBEsol": -2.61}], "agreement": {"margin": 0.1, "all methods": {"on_each_member's_sign": {"agree": 2, "disagree": 0}, "on_each_pair's_order": {"agree": 1, "disagree": 0}}, "RPBE against r²SCAN": {"on_each_member's_sign": {"agree": 2, "disagree": 0}, "on_each_pair's_order": {"agree": 1, "disagree": 0}, "mean_difference": -0.11, "mean_absolute_difference_as_percent_of_the_mean_size": 3.0, "mean_absolute_difference_in_changes_between_members_as_percent_of_their_mean_size": 0.0}, "PBEsol against r²SCAN": {"on_each_member's_sign": {"agree": 2, "disagree": 0}, "on_each_pair's_order": {"agree": 1, "disagree": 0}, "mean_difference": 0.23, "mean_absolute_difference_as_percent_of_the_mean_size": 6.3, "mean_absolute_difference_in_changes_between_members_as_percent_of_their_mean_size": 5.0}}}, {"quantity": "shift from the substrate's own line, of a surface atom that the species has changed, in eV", "methods_and_checks": ["Plane-wave PAW DFT in VASP 6.6.1, as the difference of total energies with and without a core hole, corrected on a surface for the hole's periodic images. Each functional takes the same structure, which r²SCAN+rVV10 in our DFT code relaxed, mostly from a learned potential's proposal. Each element's binding energies are tied to one measured line, so the functionals' agreement on their size shows little, and it's their changes between members that test them. The runs have a frozen core, and on our test molecules r²SCAN's 2p shifts of Al, Si, P and S were on average 6 to 7% larger than all-electron PySCF's, by up to 0.6 eV, and some metals' were off by as large a share or more. A small shift whose initial- and final-state parts nearly cancel can be off by a larger one. A member with unlike atoms of an element gives the sort that its note names. Unless the quantity names an element, that atom can be of another element from one member to the next, as the one that binds comes first. Outside metals each face has its own zero, its vacuum level, so a change of binding energy between faces includes that of their potentials, and spectra wouldn't show it as it stands. Members can differ in their site and coverage, and their own records have the known errors."], "members": [{"member": "SiH2", "note": "3d5/2 of surface Ru bonded to 9 Ru, and to Si of the species; its sort is unchecked against measurements", "r²SCAN": -0.4, "RPBE": -0.39, "PBEsol": -0.39}, {"member": "SiH3", "note": "3d5/2 of surface Ru bonded to H and 9 Ru, and to Si of the species; its sort is unchecked against measurements", "r²SCAN": -0.36, "RPBE": -0.36, "PBEsol": -0.37}, {"member": "SiH4", "note": "3d5/2 of surface Ru bonded to H and 9 Ru, and to Si of the species; its sort is unchecked against measurements", "r²SCAN": -0.36, "RPBE": -0.35, "PBEsol": -0.36}], "agreement": {"margin": 0.1, "all methods": {"on_each_member's_sign": {"agree": 3, "disagree": 0}, "on_each_pair's_order": {"agree": 0, "disagree": 0, "too_close_to_tell": 3}}, "RPBE against r²SCAN": {"on_each_member's_sign": {"agree": 3, "disagree": 0}, "on_each_pair's_order": {"agree": 0, "disagree": 0, "too_close_to_tell": 3}, "mean_difference": 0.00667, "mean_absolute_difference_as_percent_of_the_mean_size": 1.8, "mean_absolute_difference_in_changes_between_members_as_percent_of_their_mean_size": null}, "PBEsol against r²SCAN": {"on_each_member's_sign": {"agree": 3, "disagree": 0}, "on_each_pair's_order": {"agree": 0, "disagree": 0, "too_close_to_tell": 3}, "mean_difference": 0.0, "mean_absolute_difference_as_percent_of_the_mean_size": 1.8, "mean_absolute_difference_in_changes_between_members_as_percent_of_their_mean_size": null}}}]}